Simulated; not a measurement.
{"formula": "MgNi2O4", "space_group": "I4_1/amd", "property": "relaxed structure and formation energy", "method": {"name": "r²SCAN+U (U = 2.4 eV on Ni)", "program": "dft", "known_error": "On oxides and halides with a U in our tests, it missed measured formation enthalpies by 0.03 eV per atom and volumes by 1% on average. Its competing phases and elements may have used any of our builds. Put on one zero, their energies agreed within 0.13 meV per atom in nine of ten, but about one magnetic run in fifty ended in another state."}, "notes": ["A learned potential took the relaxation's first steps, and DFT finished it. No distortion of lower symmetry was looked for, except any that an order of spins or orbitals brings, so the crystal may be unstable against one.", "The hull is built from a list of measured and predicted phases of these elements, in the same method. Most of those were relaxed by a learned potential and then loosely by DFT, which in a few left the potential's cell as it was.", "The energies of the metals with a U, and of O₂, F₂ and Cl₂, each have a shift that is fitted to measured formation enthalpies.", "The formation energy is relative to hcp Mg, Ni's fitted energy and O₂'s fitted energy.", "The relaxed crystal is itself among the listed phases, one from the Materials Project.", "In our tests on oxides, the gap in r²SCAN with a U missed measured ones by 0.5 eV on average, and was about as often too wide as too narrow.", "r²SCAN+U can choose the wrong magnetic order, or give one to a crystal that really has none."], "caution": "Some of these results are doubtful; see the notes after them.", "structure": {"origin_choice": 2, "cell": {"a": 5.611, "c": 8.863}, "sites": [["Mg", "4a", 0, 0.75, 0.125], ["Ni", "8d", 0, 0, 0.5], ["O", "16h", 0, 0.0248, 0.2615]], "relaxed_in": "r²SCAN+U (U = 2.4 eV on Ni)", "before_relaxation": {"source": "a calculated one from the Materials Project", "space_group": "I4_1/amd", "origin_choice": 2, "cell": {"a": 5.615, "c": 8.785}, "sites": [["Mg", "4a", 0, 0.75, 0.125], ["Ni", "8d", 0, 0, 0.5], ["O", "16h", 0, 0.0255, 0.2624]]}}, "values": {"formation_energy_eV_per_atom": -1.562, "energy_above_hull_meV_per_atom": 37, "band_gap_eV": 0.24, "gap_is_direct": false, "least_direct_gap_eV": 0.65, "density_g_per_cm3": 4.9, "volume_Å3_per_atom": 9.96, "magnetic_order": "ferromagnetic", "kind_of_order_is_decided_in_this_method": true, "net_moment_μB_per_formula_unit": 2.0, "dimensions_of_bonding": 3, "is_polar": false, "nearest_neighbours_Å": {"Ni–O": 1.89, "Mg–O": 1.96}, "neighbours": {"Mg": "4 O at 1.96 Å [MgO₄ tetrahedron, angles 104 to 112°]", "Ni": "6 O (4 at 1.89 and 2 at 2.12 Å) [NiO₆ octahedron, uneven bonds, angles 84 to 96°]", "O": "3 Ni (2 at 1.89 and 1 at 2.12 Å) and 1 Mg at 1.96 Å"}, "shortest_distances_of_other_pairs_Å": {"Ni–Ni": 2.81, "Mg–Ni": 3.33, "Mg–Mg": 3.57}, "lowest_mixture_of_other_formulas": [{"formula": "Mg4Ni3O8", "space_group": "I4/mmm", "share_of_atoms": 0.536, "formation_energy_eV_per_atom": -2.152, "structure_is_from": "our own calculations"}, {"formula": "Ni7O8", "space_group": "Fm-3m", "share_of_atoms": 0.383, "formation_energy_eV_per_atom": -1.166, "structure_is_from": "our own calculations"}, {"formula": "O2", "share_of_atoms": 0.082}], "energy_above_that_mixture_meV_per_atom": 37}, "notes_on_the_results": {"notes": ["Through its 4 O, Mg shares corners with 12 Ni. Through its 6 O, Ni shares edges with 6 Ni, and corners with 6 Mg.", "Another structure of this formula, one from our own calculations in space group Imma, lies 34 meV per atom below the crystal. That structure has a formation energy of −1.596 eV per atom and 10.0 Å³ per atom, and is listed with 14 atoms in its primitive cell. On its own mesh of k-points, that structure's gap is 1.2 eV in r²SCAN+U (a full calculation may find another magnetic order, and a gap that differs by about 1 eV).", "The gap depends on the magnetic order: on the k-points of the final runs in r²SCAN+U, an order with opposed spins at +3.9 meV per Ni has a gap about 0.4 eV wider than the given order's.", "Occupations of the d shells' natural orbitals, out of 1 for each spin, with U = 2.4 eV on Ni: Ni, majority 1.00 × 3, 0.99, 0.59 and minority 1.00 × 3, 0.35, 0.23.", "The electrons with a U may settle in several states, and this is the lowest that a search found in this cell.", "The band gap is indirect, from Γ to a point near k = (0.47, 0.45, 0.56). Both edges of the gap belong to the majority spin. The least direct gap within one spin lies at a point near k = (0.48, 0.42, 0.5). Here k is in the reciprocal axes of the conventional cell."]}, "run_times": {"relaxation_and_ground_state": ["r²SCAN+U single point, 19 runs: from 5 s (14 atoms, 75 k-points, spin-polarised, light settings) to 1.8 min (28 atoms, 256 k-points, spin-polarised) on 4 vCPUs, summing to 8.3 min.", "r²SCAN+U search for the lowest filling of the orbitals, 3 runs (14 atoms, 16 k-points, spin-polarised, light settings): 13 to 20 s each on 4 vCPUs (Intel Xeon), summing to 50 s.", "r²SCAN+U relaxation, 2 runs (spin-polarised): 17 s (14 atoms, 5×5×5 k-mesh, 6 steps) and 64 s (28 atoms, 256 k-points, 5 steps) on 16 vCPUs.", "r²SCAN+U single point with band energies, 4 runs (14 atoms, 8×8×8 k-mesh, spin-polarised): from 15 s (bands at 15 k-points) to 45 s (bands at 16 k-points) on 4 vCPUs, summing to 1.9 min.", "Together these used 66 vCPU-minutes."]}}